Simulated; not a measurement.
{"formula": "CaMgGa4", "space_group": "Immm", "property": "orbital make-up of the electronic states", "method": {"name": "r²SCAN, with Löwdin's projections of the states", "program": "our DFT code", "known_error": "In our tests on 61 crystals, our DFT code and VASP agreed within 0.05 eV on a centre and 1 point on a share nine times in ten, but another choice of orbitals often changes a share by 10 to 60% of itself, and typically moves a centre by 0.1 eV, or by 0.3 for an early metal's d and 0.7 for a metal's p."}, "notes": ["Our DFT code projects the states on free atoms' orbitals, made orthogonal by Löwdin's method, and our own script averages over energy, so counts and shares are approximate.", "A shell's centre is the mean energy of the middle 80% of its filled states, over all its element's atoms, and its marks are the means around their 10% and 90% points. Its count includes its share of the bonds, so a formally empty shell has one too.", "Energies are from the Fermi level, and states are counted down to −17 eV. A shell may have gaps between its marks, so its centre is a mean and needn't be a level. Weight in a distant band can pull a mark far out, and the centre too.", "Densities of states are of both spins, and are converged to about 5%, except beside narrow peaks and in dips. Those at the Fermi level are averaged over about 0.1 eV, so beside a steep edge they take in its tail.", "The rest of the states lies in shells that aren't named, such as most elements' outer s, or in no orbital, as between the atoms. Most metals' empty p shells aren't projected on, so their neighbours' counts and shares take in part of that weight.", "The empty d shell of Ca is projected on for the shares, and not for the counts.", "The d shell of Ca is wide enough to take in part of the neighbours' states, so its weight at the Fermi level can be too high."], "values": {"filled_shells": {"Ga 4s": {"electrons_per_atom": 1.2, "centre_eV": -6.69, "lower_mark_eV": -9.6, "upper_mark_eV": -2.4}, "Ga 4p": {"electrons_per_atom": 2.5, "centre_eV": -3.23, "lower_mark_eV": -7.7, "upper_mark_eV": -0.9}}, "states_at_the_fermi_level_per_eV_per_atom": 0.28, "mean_states_per_eV_per_atom_in_ranges_from_the_fermi_level": {"−1.5 to 0 eV": 0.31, "−0.3 to 0 eV": 0.26, "0 to 0.3 eV": 0.26, "0 to 1.5 eV": 0.34}, "shares_at_the_fermi_level_percent": {"Ga 4p": 55, "Ca 3d": 19, "Ga 4s": 12, "the rest": 13}, "states_at_the_fermi_level_per_eV_per_atom_of_its_element": {"Ca 3d": 0.33, "Ga 4s": 0.053, "Ga 4p": 0.23}}, "structure": {"cell": {"a": 4.28, "b": 7.019, "c": 7.933}, "sites": [["Ca", "2a", 0, 0, 0], ["Mg", "2d", 0.5, 0, 0.5], ["Ga", "8l", 0, 0.198, 0.3353]], "relaxed_in": "r²SCAN", "starting_structure": "a calculated one from the Alexandria database"}, "ground_state": {"method": "r²SCAN", "program": "our DFT code", "energy_above_hull_meV_per_atom": 35, "magnetic_order": "none"}, "notes_on_the_results": {"notes": ["Within 1.5 eV of the Fermi level the density of states, per eV and atom and averaged over about 0.1 eV, is highest (0.52) at the lower end of that range. Within 1.5 eV of the Fermi level it is lowest (0.24) at −0.40 eV.", "The remaining notes are on the crystal's structure and ground state.", "The crystal lies 35 meV per atom above another structure of this formula, one from OQMD in space group P-6m2."]}, "run_times": {"this_property": ["Our DFT code, r²SCAN single point with density of states, 2 runs (6 atoms, 10×10×10 k-mesh, 17×17×17 k-mesh for the density of states): 18 to 22 s each on 16 vCPUs (AMD EPYC).", "Of these, the runs added for the analysis of the shells (methods run: r²SCAN) used 4.8 vCPU-minutes.", "Of these, the runs added for the analysis of the Fermi level (methods run: r²SCAN) used 5.9 vCPU-minutes.", "A calculation may also rest on runs that weren't added for it."]}}